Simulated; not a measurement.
{"formula": "Fe4Ni15Ru", "space_group": "P4/mmm", "property": "orbital make-up of the electronic states", "method": {"name": "r²SCAN, with Löwdin's projections of the states", "program": "our DFT code", "known_error": "In our tests on 61 crystals, our DFT code and VASP agreed within 0.05 eV on a centre and 1 point on a share nine times in ten, but another choice of orbitals often changes a share by 10 to 60% of itself, and typically moves a centre by 0.1 eV, or by 0.3 for an early metal's d and 0.7 for a metal's p."}, "notes": ["Our DFT code projects the states on free atoms' orbitals, made orthogonal by Löwdin's method, and our own script averages over energy, so counts and shares are approximate.", "A shell's centre is the mean energy of the middle 80% of its filled states, over all its element's atoms, and its marks are the means around their 10% and 90% points. Its count includes its share of the bonds, so a formally empty shell has one too.", "Energies are from the Fermi level, and states are counted down to −12 eV. A shell may have gaps between its marks, so its centre is a mean and needn't be a level. Weight in a distant band can pull a mark far out, and the centre too.", "Densities of states are of both spins, and are converged to about 5%, except beside narrow peaks and in dips. Those at the Fermi level are averaged over about 0.1 eV, so beside a steep edge they take in its tail.", "The rest of the states lies in shells that aren't named, such as most elements' outer s, or in no orbital, as between the atoms. Most metals' empty p shells aren't projected on, so their neighbours' counts and shares take in part of that weight.", "The remaining notes are on the crystal's structure and ground state.", "r²SCAN puts the magnetic metals Cr, Fe and Co too low in energy beside many of their compounds, so one that has been made can seem unstable, most of all where that element is among its competing phases.", "r²SCAN can give a metal moments that are too large, or that the real one lacks, and can choose the wrong order."], "caution": "The crystal's structure or ground state is in some doubt; see the notes after the results.", "values": {"filled_shells": {"Fe 3d": {"electrons_per_atom": 6.6, "centre_eV": -3.84, "lower_mark_eV": -5.6, "upper_mark_eV": -1.5}, "Ni 3d": {"electrons_per_atom": 8.8, "centre_eV": -2.52, "lower_mark_eV": -4.5, "upper_mark_eV": -1.1}, "Ru 4d": {"electrons_per_atom": 7.4, "centre_eV": -3.42, "lower_mark_eV": -5.7, "upper_mark_eV": -0.9}}, "states_at_the_fermi_level_per_eV_per_atom": 0.68, "mean_states_per_eV_per_atom_in_ranges_from_the_fermi_level": {"−1.5 to 0 eV": 1.12, "−0.3 to 0 eV": 0.52, "0 to 0.3 eV": 0.72, "0 to 1.5 eV": 0.97}, "shares_at_the_fermi_level_percent": {"Ni 3d": 73, "Fe 3d": 9, "Ru 4d": 5, "the rest": 13}, "states_at_the_fermi_level_per_eV_per_atom_of_its_element": {"Fe 3d": 0.3, "Ni 3d": 0.66, "Ru 4d": 0.66}}, "structure": {"cell": {"a": 3.532, "c": 17.641}, "sites": [["Fe", "2g", 0, 0, 0.2033], ["Fe", "2g", 0, 0, 0.401], ["Ni", "1c", 0.5, 0.5, 0], ["Ni", "2e", 0, 0.5, 0.5], ["Ni", "2h", 0.5, 0.5, 0.2026], ["Ni", "2h", 0.5, 0.5, 0.4009], ["Ni", "4i", 0, 0.5, 0.1037], ["Ni", "4i", 0, 0.5, 0.3019], ["Ru", "1a", 0, 0, 0]], "relaxed_in": "r²SCAN", "starting_structure": "a calculated one from the Alexandria database"}, "ground_state": {"method": "r²SCAN", "program": "our DFT code", "energy_above_hull_meV_per_atom": 22, "magnetic_order": "ferromagnetic"}, "notes_on_the_results": {"notes": ["Within 1.5 eV of the Fermi level the density of states, per eV and atom and averaged over about 0.1 eV, is highest (3.02) at the lower end of that range. Within 1.5 eV of the Fermi level it is lowest (0.40) at −0.40 eV.", "The remaining notes are on the crystal's structure and ground state.", "The ground state leaves out spin–orbit coupling, which is strong on Ru, and can change or remove the moments, and with them the order and any gap."]}, "run_times": {"this_property": ["Our DFT code, r²SCAN single point with density of states (20 atoms, 300 k-points, 1,444-point k-mesh for the density of states, spin-polarised): 3.1 min on 16 vCPUs (Intel Xeon)."]}}